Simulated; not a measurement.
{"formula": "W3Te2Se4", "space_group": "P-6m2", "property": "orbital make-up of the electronic states", "method": {"name": "r²SCAN+rVV10, with Löwdin's projections of the states", "program": "our DFT code", "known_error": "In our tests on 61 crystals, our DFT code and VASP agreed within 0.05 eV on a centre and 1 point on a share nine times in ten, but another choice of orbitals often changes a share by 10 to 60% of itself, and typically moves a centre by 0.1 eV, or by 0.3 for an early metal's d and 0.7 for a metal's p."}, "notes": ["Our DFT code projects the states on free atoms' orbitals, made orthogonal by Löwdin's method, and our own script averages over energy, so counts and shares are approximate.", "A shell's centre is the mean energy of the middle 80% of its filled states, over all its element's atoms, and its marks are the means around their 10% and 90% points. Its count includes its share of the bonds, so a formally empty shell has one too.", "Energies are from the valence-band top, and states are counted down to −17 eV. A shell may have gaps between its marks, so its centre is a mean and needn't be a level. Weight in a distant band can pull a mark far out, and the centre too.", "The shares of the highest filled and the lowest empty state are means over any states that are degenerate with them. Those within 0.3 eV can differ, since a flatter band nearby can outweigh that state.", "The rest of the states lies in shells that aren't named, such as most elements' outer s, or in no orbital, as between the atoms. Most metals' empty p shells aren't projected on, so their neighbours' counts and shares take in part of that weight.", "These states are calculated without spin–orbit coupling, which would split Se 4p, Te 5p and W 5d.", "The remaining notes are on the crystal's structure and ground state.", "Without spin–orbit coupling, a narrow gap in r²SCAN+rVV10 of a compound of Sb, Te, Hg or Tl can be too wide as well as too narrow.", "With spin–orbit coupling a gap in r²SCAN+rVV10 is usually too narrow, so it needn't be nearer the real one than the gap without."], "structure": {"cell": {"a": 3.373, "c": 20.91}, "sites": [["W", "1a", 0, 0, 0], ["W", "2h", "1/3", "2/3", 0.3295], ["Te", "2h", "1/3", "2/3", 0.0893], ["Se", "2g", 0, 0, 0.251], ["Se", "2g", 0, 0, 0.4079]], "relaxed_in": "r²SCAN+rVV10", "starting_structure": "a calculated one from the Alexandria database"}, "values": {"filled_shells": {"W 5d": {"electrons_per_atom": 5.1, "centre_eV": -3.08, "lower_mark_eV": -7.7, "upper_mark_eV": -0.8}, "Te 5s": {"electrons_per_atom": 1.8, "centre_eV": -11.37, "lower_mark_eV": -13.0, "upper_mark_eV": -5.8}, "Te 5p": {"electrons_per_atom": 4.1, "centre_eV": -3.33, "lower_mark_eV": -6.2, "upper_mark_eV": -0.8}, "Se 4p": {"electrons_per_atom": 4.3, "centre_eV": -3.98, "lower_mark_eV": -6.3, "upper_mark_eV": -1.9}}, "shares_within_0.3_eV_of_the_valence_band_top_percent": {"Te 5p": 50, "W 5d": 43, "Se 4p": 1, "the rest": 6}, "shares_within_0.3_eV_of_the_conduction_band_bottom_percent": {"W 5d": 74, "Se 4p": 11, "Te 5p": 5, "Te 5s": 1, "the rest": 9}, "shares_of_the_highest_filled_state_percent": {"W 5d": 79, "Te 5p": 15, "Se 4p": 1, "the rest": 6}, "shares_of_the_lowest_empty_state_percent": {"W 5d": 83, "Se 4p": 5, "the rest": 12}}, "ground_state": {"method": "r²SCAN+rVV10", "program": "our DFT code", "energy_above_hull_meV_per_atom": 50, "magnetic_order": "none"}, "run_times": {"this_property": ["Our DFT code, r²SCAN+rVV10 single point with density of states (9 atoms, 243 k-points, 1,083-point k-mesh for the density of states): 27 s on 16 vCPUs (AMD EPYC)."]}}